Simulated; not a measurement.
{"formula": "Y3PdIn3Si2", "space_group": "P-62m", "property": "electric field gradients and quadrupole couplings", "method": {"name": "r²SCAN", "program": "our DFT code", "known_error": "In our tests on 74 crystals, 83 quadrupole couplings of various elements lay typically 10% from the measured ones, and within 25% four times in five, though small ones can be far off."}, "notes": ["The gradients are for atoms at rest. Vzz is the tensor's principal value of largest size. A coupling is the size of eQVzz/h, for the isotope's tabulated quadrupole moment Q (Stone, IAEA, INDC(NDS)-0833, 2021).", "Spin–orbit coupling is left out, which can move the gradients at and beside In. In our tests it moved some heavy elements' by next to nothing, and Bi's in Bi₂Se₃ by over half.", "The gradient at Pd is what is left of large parts that cancel. In our repeats of gradients over 0.3 × 10²¹ V/m² that passed our other checks, our DFT code's and VASP's sizes differed by over a quarter at 3 of 36 sites of Pd and 12 of 55 of Pt."], "caution": "Some of these results are doubtful; see the notes after them.", "values": {"sites": {"Y": {"Vzz_1e21_V_per_m2": -1.17, "asymmetry": 0.25}, "Pd": {"Vzz_1e21_V_per_m2": -0.05, "asymmetry": 0.0, "isotope": "105Pd", "quadrupole_coupling_size_MHz": 0.821, "highest_NQR_line_MHz": 0.246}, "In": {"Vzz_1e21_V_per_m2": -10.0, "asymmetry": 0.01, "Vzz_axis": "along c", "isotope": "115In", "quadrupole_coupling_size_MHz": 187, "highest_NQR_line_MHz": 31.1}, "Si": {"Vzz_1e21_V_per_m2": -3.96, "asymmetry": 0.0}}}, "structure": {"cell": {"a": 7.23, "c": 4.31}, "sites": [["Y", "3f", 0.4122, 0, 0], ["Pd", "1a", 0, 0, 0], ["In", "3g", 0.7524, 0, 0.5], ["Si", "2d", "1/3", "2/3", 0.5]], "relaxed_in": "r²SCAN", "starting_structure": "a calculated one from the Alexandria database"}, "ground_state": {"method": "r²SCAN", "program": "our DFT code", "energy_above_hull_meV_per_atom": 55, "magnetic_order": "none"}, "notes_on_the_results": {"notes": ["By Löwdin's projections, In's p orbital along the axis of Vzz holds 0.91 electrons, and the two across it 0.69 each on average. These counts move charge from anions to cations, so they compare only between sites with like neighbours, and to about 0.03 electron. In our tests such counts followed large changes of a gradient, but not always those of about 10%.", "At Y, Pd and Si, a coarser mesh of k-points may change the gradient by up to a quarter, or by 0.04 × 10²¹ V/m² where it is small."]}, "run_times": {"this_property": ["Our DFT code, r²SCAN single point with electric field gradients (9 atoms, 2,736 k-points): 17 s on 16 vCPUs (AMD EPYC).", "Our DFT code, r²SCAN single point with electric field gradients (9 atoms, 1,215 k-points): 30 s on 4 vCPUs (AMD EPYC).", "Our DFT code, r²SCAN single point (9 atoms, 588 k-points): 24 s on 4 vCPUs (AMD EPYC).", "Together these used 8.1 vCPU-minutes."]}}